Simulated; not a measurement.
{"formula": "Co2Ni", "space_group": "Immm", "property": "magnetic ground state among collinear orders", "method": {"name": "r²SCAN", "program": "dft", "known_error": "On metals of V to Ni other than oxides and halides in our tests, it told rightly whether a magnet has a net moment or is an antiferromagnet in 82 of 96, made strong magnets' net moments 14% too large on average, and gave moments to 13 of 22 that have no magnetic order. Its competing phases and elements may have used any of our builds. Put on one zero, their energies agreed within 0.13 meV per atom in nine of ten, but about one magnetic run in fifty ended in another state."}, "notes": ["The moments are spins alone, and a site's is that within a sphere whose radius is about 0.4 of its atom's shortest bond.", "Moments that are too large can reverse the polarisation's sign, as they do in iron.", "r²SCAN puts the magnetic metals Cr, Fe and Co too low in energy beside many of their compounds, so one that has been made can seem unstable, most of all where that element is among its competing phases.", "In our tests r²SCAN made most magnetic metals' net moments too large, a few by over half. A weak moment can be several times too large, and even a large one may not be real."], "caution": "Some of these results are doubtful; see the notes after them.", "structure": {"cell": {"a": 2.42, "b": 3.581, "c": 7.364}, "sites": [["Co", "4i", 0, 0, 0.3335], ["Ni", "2a", 0, 0, 0]], "relaxed_in": "r²SCAN", "starting_structure": "a calculated one from the Alexandria database"}, "values": {"magnetic_order": "ferromagnetic", "kind_of_order_is_decided_in_this_method": true, "net_moment_μB_per_formula_unit": 4.34, "magnetisation_T": 1.59, "site_moments_μB": {"Co": 1.96, "Ni": 0.75}, "spin_polarisation_at_fermi_level_percent": -75, "list_of_orders": [{"order": "parallel spins", "energy_meV_per_magnetic_atom": 0}, {"order": "spins opposed in none of the Co–Co pairs at 2.41 Å and all at 2.45 Å (no moment on Ni)", "energy_meV_per_magnetic_atom": 142}, {"order": "spins opposed in none of the Co–Co pairs at 2.41 Å, none at 2.45 Å, none of the Co–Ni pairs at 2.46 Å and half at 2.49 Å (0.3 μB on Ni)", "energy_meV_per_magnetic_atom": 167}, {"order": "spins opposed in all of the Co–Co pairs at 2.41 Å and none at 2.45 Å (0.1 μB on Ni)", "energy_meV_per_magnetic_atom": 252}]}, "ground_state": {"method": "r²SCAN", "program": "dft", "energy_above_hull_meV_per_atom": 40}, "notes_on_the_results": {"notes": ["By their coarse meshes of k-points, the list's energies can be several meV off.", "The polarisation is averaged over about 0.1 eV, and is negative since it favours the minority spin.", "In a separate calculation of its elastic constants at 0 K, a strain lowered the structure's energy, so it came out mechanically unstable. These values are for it undistorted.", "Another structure of this formula, one from Alexandria in space group Cmcm, lies 25 meV per atom below the crystal.", "This is the lowest state found from 13 collinear starts. The list's distances and energies, per Co or Ni atom, are from rougher runs with fewer k-points, on the structure relaxed from parallel spins. One opposed order ends in a cell of another shape, which differs from this one by a strain of up to 25%, and lies 107 meV per Co or Ni atom above this state. That isn't a coupling of the spins. The list leaves out further states, from +187 up."]}}